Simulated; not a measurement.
{"formula": "Ca3NbO6", "space_group": "P2_1/c", "property": "surface energy and work function", "of": {"face": "(1 0 -2)", "terminations": ["CaO, with O at 0.64 Å beneath it as cut", "O, with Ca at 0.65 Å beneath it as cut"]}, "method": {"name": "r²SCAN on a slab", "program": "dft", "known_error": "In our r²SCAN tests on four faces of Fe and Ni, work functions were 0.25 to 1.0 eV too low, and Fe's mean surface energy matched measurement; other magnets' are untested."}, "notes": ["The slab was started in the crystal's magnetic order, and no other was tried at the face.", "The surface stress is rough: in our test on one face of a metal, it went from 0.8 to 1.9 N/m with the mesh and the thickness.", "The cut breaks 20.6 Ca–O (2.27 to 2.79 Å) and 3.4 Nb–O (1.99 Å) bonds per nm², for the two new faces together.", "The slab's two sides differ, so its energy and stress are their means, and any pair of numbers is in the order of the terminations.", "The slab is bare and stoichiometric. A learned potential (PET-OMat) chose its cut and starting positions, from which r²SCAN relaxed it, with its middle held. A reconstruction may have been missed, and no other thickness was tried.", "The remaining notes are on the crystal's structure and ground state.", "r²SCAN can give a metal moments that are too large, or that the real one lacks, and can choose the wrong order."], "caution": "Some of these results are doubtful; see the notes after them.", "values": {"mean_surface_energy_J_per_m2": 0.61, "work_function_eV": [4.83, 4.49], "mean_tensile_surface_stress_averaged_over_directions_N_per_m": 1.3, "outer_atoms_move_out_from_slab_middle_A": [{"Ca": -0.13, "O": -0.02}, {"O": 0.0}]}, "structure": {"cell": {"a": 5.61, "b": 5.891, "c": 9.712, "beta": 124.28}, "sites": [["Ca", "2a", 0, 0, 0], ["Ca", "4e", 0.2161, 0.0605, 0.7385], ["Nb", "2d", 0.5, 0, 0.5], ["O", "4e", 0.1607, 0.1816, 0.4445], ["O", "4e", 0.2451, 0.7241, 0.4197], ["O", "4e", 0.4016, 0.0616, 0.2724]], "relaxed_in": "r²SCAN", "starting_structure": "a calculated one from the Materials Project", "slab": {"atoms": 60, "thickness_A": 13.7, "surface_cell": {"a": 5.89, "b": 9.87, "gamma": 90.0}}}, "ground_state": {"method": "r²SCAN", "program": "dft", "energy_above_hull_meV_per_atom": 104, "magnetic_order": "ferromagnetic", "kind_of_order_is_decided_in_this_method": false}, "notes_on_the_results": {"notes": ["Relaxing forms new O–O bonds of 1.41 Å.", "It moves O atoms by up to 1.3 Å, so the values are of a face that has rearranged, and may no longer end as it was cut.", "Another cut of this face gives 0.63 J/m².", "The remaining notes are on the crystal's structure and ground state.", "The magnetic order is undecided, since the lowest states are too close to rank with confidence.", "The crystal's carriers and moments are those of holes in its anions' p bands. A functional without exact exchange spreads such holes too far, and so can a hybrid on the same symmetric structure. A real crystal would probably trap them, on single anions or in bonds between two, and not be a magnetic metal."]}, "run_times": {"this_property": ["The learned potential PET-OMat, first guess at the structure, which DFT may not use (20 atoms): 10 s on 4 vCPUs (AMD EPYC).", "The learned potential PET-OMat, screening and relaxations of candidate slabs, 4 runs (at most 96 atoms): from 86 s (1 face) to 11 min (14 faces) on 16 vCPUs, summing to 19 min.", "r²SCAN relaxation in a fixed cell, 5 runs (spin-polarised, cell with vacuum): from 89 s (40 atoms, 35 k-points, 6 steps) to 20 min (80 atoms, 28 k-points, 21 steps) on 16 vCPUs (AMD EPYC), summing to 30 min.", "r²SCAN single point, 8 runs: from 22 s (20 atoms, 770 k-points) to 15 min (80 atoms, 50 k-points, spin-polarised, cell with vacuum) on 16 vCPUs (AMD EPYC), summing to 30 min.", "r²SCAN single point with band energies (40 atoms, 70 k-points, bands at 29 k-points, cell with vacuum): 3.0 min on 16 vCPUs (AMD EPYC).", "Together these used 22 vCPU-hours.", "These runs were for 4 cuts of its faces together."]}}